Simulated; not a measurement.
{"material": "amorphous HfO₂", "defect": "Bi in place of Hf", "method": "These results are calculated by density functional theory, in the hybrid HSE06 unless a key names another functional. The film is modelled by 6 periodic cells, with no surface, which were chosen from 12 for a low energy and a wide gap. First the learned potential PET-MAD-S 1.6 quenched them from the melt at about 70 K/ps, with springs to keep hot anions from pairing. r²SCAN then aged each by keeping whichever of over 100 local disturbances lowered it, and r²SCAN+rVV10 relaxed it to zero stress. Plain r²SCAN then relaxed its atoms once more. Each site is a random Hf atom of a cell. The film only relaxes about the defect, and isn't melted or annealed with it, so an impurity that was there during growth may be bonded otherwise. Our plane-wave PAW DFT code relaxed each charge at fixed volume and spin, first in r²SCAN (500 eV) from distorted starts and from the neighbouring charges' structures, and then in HSE06 (450 eV) from the best of those, at Γ. Spin–orbit coupling and zero-point motion are left out. Charged cells have Kumagai and Oba's correction, and vertical levels that of Gake et al., both in our own code, with the film's dielectric constants from perturbation theory in r²SCAN, at Γ in one to three of its cells.", "known_error": "In our tests, mostly on vacancies, H and main-group guests in oxides and nitrides, a site's thermodynamic level in HSE06 moved by 0.05 eV in VASP at the same structures (root mean square), by 0.2 in a cell four times as large, and by 0.2 with 60% more starts, which moved a mean of six sites by 0.1. Most hardly moved, and a few by 1 eV or more. Those starts moved HSE06's vertical levels by 0.4 eV, and formation energies in both HSE06 and r²SCAN by 0.2, apart from two sites in Si₃N₄. Where we compared them, HSE06's gaps of such cells lay from about 1.5 eV under measured ones (SiO₂ and AlN) to about 1 over (Nb₂O₅), so whether a level near an edge is in a real film's gap isn't settled.", "check_against_measurements": "In HSE06, eleven vertical levels in amorphous oxides were 0.9 eV from measured absorption, photoemission and detrapping energies (root mean square), which misses our bar of 0.6, though an absorption also has the attraction that these leave out. The error in a change was 1.2 eV, against 2.1 for predicting none. HSE06's thermodynamic levels in two silicate glasses failed against redox potentials in melts: under 80% of pairs were in order, and changes were worse than predicting none. A melt compensates each charge and these cells don't, and the errors follow the defect's charge, by about 1 eV for each unit.", "definitions": "A level is the Fermi level at which two relaxed charges are equal in energy, whatever barrier lies between them. A vertical level keeps the atoms of its first charge, and has no attraction between electron and hole. Each method's edges are its own highest filled and lowest empty levels of the same cell with nothing added. They can be tail states, and they and the film's own traps can lie on the miscoordinated atoms that a fast quench leaves. U is the level at which a charge gains an electron less that at which it loses one. It is given only at sites where every carrier is on or beside the defect, and the spin on the Bi changes in both steps with no bond between anions made or broken, so its mean needn't be the difference of the mean levels. A carrier counts as spread if under about half of it lies in a sphere of 15 atoms' volume. So small a cell can't hold a shallow, hydrogen-like state. A state with no unpaired electron is spin-restricted. Each method has its own state of each charge, which is the lowest that it found, except that one with a spread carrier has to be 0.7 eV lower to count, and one with a carrier trapped elsewhere 0.5 eV. Charges that weren't tried can be lower, as the film itself can trap further carriers. A bond is any contact within 0.45 Å of the covalent radii's sum that no third atom bridges at over 80°. Formation energies have the Fermi level at the method's own valence edge, and exchange atoms with rhombohedral Bi and hcp Hf. They leave out what the glass itself gained, where undoing the defect shows a gain. If the Bi held all the change, its formal valence would be the charge plus 4. An atom's spin or share is that in its Voronoi cell.", "charges_tried": ["+1", "0", "−1", "−2"], "site": "5 of 6", "place_angstrom": [5.41, 1.33, 4.02], "bonds_of_the_Hf_that_was_there_in_r2scan": "O at 1.93, O at 2.04, O at 2.06, O at 2.09, O at 2.11, O at 2.15 Å", "the_host_cells_atoms_by_number_of_bonds_in_r2scan": {"Hf": {"5": 1, "6": 17, "7": 16, "8": 1, "9": 1}, "O": {"2": 2, "3": 48, "4": 22}}, "structure_before_relaxing_made_from_the_r2scan_host": {"lattice_angstrom": [[11.121, 0.202, -0.323], [0.203, 11.042, -0.149], [-0.323, -0.149, 10.817]], "positions_angstrom": {"Hf1": [4.98, 5.27, 3.17], "Hf2": [10.66, 5.91, 9.07], "Hf3": [10.78, 9.32, 4.62], "Hf4": [8.72, 0.39, 9.89], "Hf5": [2.32, 7.56, 9.04], "Hf6": [1.1, 0.61, 3.82], "Hf7": [5.89, 2.84, 9.09], "Hf8": [9.4, 3.11, 7.99], "Hf9": [2.0, 3.44, 8.98], "Hf10": [10.93, 4.09, 4.29], "Hf11": [3.6, 10.79, 1.56], "Hf12": [7.27, 9.58, 3.83], "Hf13": [7.41, 6.51, 8.43], "Hf14": [3.95, 2.83, 0.96], "Hf15": [3.06, 3.45, 5.33], "Hf16": [5.07, 8.08, 0.46], "Hf17": [4.77, 7.04, 6.09], "Hf18": [9.9, 5.91, 1.85], "Hf19": [1.32, 6.04, 6.31], "Hf20": [1.15, 1.34, 0.29], "Hf21": [9.69, 2.65, 1.61], "Hf22": [2.74, 8.35, 3.7], "Hf23": [10.43, 8.99, 8.41], "Hf24": [6.66, 0.23, 1.15], "Hf25": [2.11, 5.66, 0.87], "Hf26": [8.87, 1.4, 5.24], "Hf27": [3.83, 10.67, 5.91], "Hf28": [0.79, 0.04, 7.75], "Hf29": [7.2, 9.42, 6.94], "Hf30": [8.52, 8.48, 0.38], "Hf31": [6.93, 5.32, 0.62], "Hf32": [4.43, 10.72, 9.2], "Hf33": [6.43, 3.91, 5.71], "Hf34": [0.59, 8.79, 1.26], "Hf35": [8.18, 6.65, 5.09], "O36": [8.67, 4.35, 1.07], "O37": [10.14, 7.97, 1.64], "O38": [5.57, 1.1, 10.1], "O39": [9.6, 5.77, 3.84], "O40": [1.12, 7.64, 5.08], "O41": [0.56, 7.69, 10.29], "O42": [5.56, 6.47, 1.66], "O43": [5.19, 10.17, 0.38], "O44": [9.01, 8.42, 4.2], "O45": [1.25, 2.38, 4.8], "O46": [3.94, 3.25, 9.78], "O47": [5.96, 7.8, 7.59], "O48": [0.91, 9.47, 3.23], "O49": [6.46, 4.76, 9.46], "O50": [1.7, 5.43, 9.55], "O51": [2.92, 0.15, 7.9], "O52": [0.31, 6.98, 7.92], "O53": [10.58, -0.02, 9.11], "O54": [3.12, 10.57, 3.61], "O55": [3.07, 6.75, 7.3], "O56": [9.07, 7.45, 9.44], "O57": [3.5, 6.95, 0.02], "O58": [9.49, 2.67, 3.74], "O59": [3.82, 1.52, 5.39], "O60": [0.0, 3.83, 8.78], "O61": [4.81, 3.33, 3.99], "O62": [5.56, 10.47, 4.6], "O63": [1.73, 7.18, 2.15], "O64": [0.06, 5.55, 0.54], "O65": [4.97, 1.23, 2.02], "O66": [7.13, 9.21, 1.81], "O67": [4.55, 5.03, 5.66], "O68": [10.21, 1.58, 6.78], "O69": [8.44, 3.38, 6.28], "O70": [6.57, 8.01, 5.03], "O71": [6.51, 7.24, 10.26], "O72": [10.36, 2.31, -0.39], "O73": [5.53, 10.49, 7.42], "O74": [10.8, 5.14, 6.0], "O75": [7.87, 2.03, 8.84], "O76": [2.0, 3.34, 0.27], "O77": [7.16, 0.42, 3.14], "O78": [8.53, 7.67, 6.91], "O79": [7.39, 10.06, 10.35], "O80": [1.75, 4.89, 4.66], "O81": [3.7, 8.69, 5.56], "O82": [8.36, -1.0, 8.35], "O83": [6.99, 5.67, 6.59], "O84": [2.42, 1.56, 2.18], "O85": [3.38, 4.58, 2.01], "O86": [4.05, 6.82, 4.01], "O87": [1.18, 1.61, 9.02], "O88": [6.84, 5.29, 4.09], "O89": [5.77, 3.83, 1.31], "O90": [3.92, 8.78, 2.04], "O91": [2.39, 3.99, 7.09], "O92": [8.87, 5.04, 8.53], "O93": [8.27, 1.39, 0.86], "O94": [10.12, 9.84, -0.04], "O95": [8.08, 10.58, 5.48], "O96": [11.11, 1.24, 1.8], "O97": [1.44, 9.28, 8.47], "O98": [1.82, 10.35, 0.72], "O99": [5.49, 3.0, 7.24], "O100": [10.67, 9.74, 6.53], "O101": [1.69, 10.79, 5.66], "O102": [6.91, 2.06, 5.01], "O103": [10.45, 11.26, 4.11], "O104": [3.31, 0.96, -0.1], "O105": [8.13, 6.72, 1.45], "O106": [3.96, 8.71, 9.39], "O107": [11.02, 4.19, 2.27], "Bi108": [5.41, 1.33, 4.02]}}, "gap_in_hse06_ev": 5.72, "gap_in_r2scan_ev": 4.56, "levels": [{"charges": "+1/0", "above_valence_edge_in_hse06_ev": 1.97, "below_conduction_edge_in_hse06_ev": 3.75, "above_valence_edge_in_r2scan_ev": 1.13}, {"charges": "0/−1", "above_valence_edge_in_hse06_ev": 1.56, "below_conduction_edge_in_hse06_ev": 4.16, "above_valence_edge_in_r2scan_ev": 0.91}, {"charges": "−1/−2", "above_valence_edge_in_hse06_ev": 4.43, "below_conduction_edge_in_hse06_ev": 1.28, "above_valence_edge_in_r2scan_ev": 3.52}, {"charges": "+1/−1", "above_valence_edge_in_hse06_ev": 1.76, "below_conduction_edge_in_hse06_ev": 3.95, "above_valence_edge_in_r2scan_ev": 1.02}], "vertical_levels": [{"from_charge": "+1", "to_charge": "0", "above_valence_edge_in_hse06_ev": 3.29, "below_conduction_edge_in_hse06_ev": 2.43}, {"from_charge": "0", "to_charge": "+1", "above_valence_edge_in_hse06_ev": 0.78, "below_conduction_edge_in_hse06_ev": 4.94}, {"from_charge": "0", "to_charge": "−1", "above_valence_edge_in_hse06_ev": 2.71, "below_conduction_edge_in_hse06_ev": 3.0}, {"from_charge": "−1", "to_charge": "0", "above_valence_edge_in_hse06_ev": 0.63, "below_conduction_edge_in_hse06_ev": 5.08}, {"from_charge": "−2", "to_charge": "−1", "above_valence_edge_in_hse06_ev": 2.89, "below_conduction_edge_in_hse06_ev": 2.83}], "u_by_charge_in_hse06_ev": {"0": -0.41, "−1": 2.88}, "gained_by_the_glass_itself_in_r2scan_ev": 0.01, "states_in_hse06": [{"charge": "+1", "unpaired_electrons": 0, "lowest_of_the_charges_tried_at_fermi_levels": "below 1.76 eV", "formation_energy_in_r2scan_ev": 8.05, "correction_included_in_hse06_ev": 0.06, "bonds_of_the_added_Bi": "O at 2.03, O at 2.03, O at 2.06, O at 2.09, O at 2.12, O at 2.13 Å", "unpaired_electrons_tried_in_either_method": [0], "starts": {"HSE06": 1, "r²SCAN": 14}, "largest_force_ev_per_angstrom": 0.016, "relaxed_positions_of_atoms_that_moved_over_0.15_angstrom": {"Hf3": [10.79, 9.15, 4.6], "Hf4": [8.69, 0.58, 9.73], "Hf8": [9.41, 3.49, 7.53], "Hf10": [10.85, 3.97, 4.33], "Hf12": [7.33, 9.39, 3.82], "Hf13": [7.28, 6.58, 8.46], "Hf26": [8.88, 1.15, 5.0], "Hf33": [6.29, 4.0, 5.71], "Hf35": [8.17, 6.44, 5.2], "O44": [9.01, 8.25, 4.23], "O47": [5.87, 7.94, 7.66], "O53": [10.46, 0.06, 8.9], "O60": [-0.11, 3.8, 8.92], "O61": [4.99, 3.29, 4.03], "O66": [7.27, 9.31, 1.81], "O67": [4.38, 5.0, 5.48], "O68": [10.04, 1.84, 6.45], "O69": [8.33, 4.3, 5.98], "O74": [10.84, 4.83, 6.18], "O75": [7.98, 2.26, 8.62], "O77": [7.31, 0.47, 3.21], "O78": [8.41, 7.58, 6.93], "O83": [6.48, 5.8, 6.69], "O92": [8.81, 5.19, 8.48], "O94": [10.23, 9.84, -0.19], "O95": [8.07, 10.45, 5.4], "O102": [7.02, 2.09, 5.29], "O103": [10.47, 11.07, 3.99], "Bi108": [5.57, 1.31, 4.1]}}, {"charge": "0", "unpaired_electrons": 1, "carriers": "on or beside the defect", "formation_energy_in_r2scan_ev": 9.18, "bonds_of_the_added_Bi": "O at 2.10, O at 2.12, O at 2.20, O at 2.22, O at 2.23, O at 2.28 Å", "atoms_with_most_spin": [{"atom": "Bi108", "spin": 0.22}, {"atom": "O102", "spin": 0.14, "from_the_added_atom_angstrom": 2.1, "bonds": "Hf at 2.06, Hf at 2.09, Bi at 2.10 Å"}, {"atom": "O62", "spin": 0.14, "from_the_added_atom_angstrom": 2.1, "bonds": "Hf at 2.10, Bi at 2.12, Hf at 2.22 Å"}, {"atom": "O65", "spin": 0.13, "from_the_added_atom_angstrom": 2.2, "bonds": "Hf at 2.15, Hf at 2.15, Hf at 2.19, Bi at 2.22 Å"}], "unpaired_electrons_tried_in_either_method": [1], "starts": {"HSE06": 1, "r²SCAN": 23}, "largest_force_ev_per_angstrom": 0.023, "relaxed_positions_of_atoms_that_moved_over_0.15_angstrom": {"Hf7": [6.03, 2.77, 9.07], "Hf8": [9.87, 2.93, 8.08], "Hf10": [10.58, 4.14, 4.48], "Hf13": [7.51, 6.38, 8.44], "Hf15": [2.87, 3.4, 5.35], "Hf17": [4.6, 7.08, 6.15], "Hf19": [1.0, 6.37, 6.3], "Hf33": [6.17, 4.09, 5.81], "O39": [9.22, 5.53, 3.67], "O40": [1.1, 7.77, 4.98], "O45": [1.08, 2.41, 4.78], "O47": [5.96, 7.55, 7.58], "O52": [0.27, 7.04, 8.08], "O55": [2.84, 6.83, 7.26], "O58": [9.37, 2.58, 3.61], "O59": [3.69, 1.51, 5.27], "O60": [0.23, 4.12, 8.26], "O61": [4.71, 3.55, 4.18], "O67": [4.45, 5.09, 6.08], "O68": [10.12, 1.22, 6.91], "O69": [9.43, 3.34, 6.04], "O70": [6.62, 8.1, 5.14], "O73": [5.45, 10.35, 7.38], "O74": [10.25, 5.95, 5.73], "O75": [7.98, 2.04, 8.7], "O80": [1.42, 4.84, 5.14], "O83": [7.38, 5.38, 6.66], "O87": [0.89, 1.76, 8.93], "O88": [6.64, 5.48, 4.25], "O89": [5.73, 3.93, 1.49], "O91": [2.73, 3.26, 7.21], "O92": [9.02, 4.85, 8.68], "O99": [5.56, 2.86, 7.27], "O102": [7.06, 2.35, 5.16], "O107": [10.95, 4.18, 2.41], "Bi108": [5.53, 1.43, 4.06]}}, {"charge": "−1", "unpaired_electrons": 0, "carriers": "on or beside the defect", "lowest_of_the_charges_tried_at_fermi_levels": "above 1.76 eV and below 4.43 eV", "formation_energy_in_r2scan_ev": 10.08, "correction_included_in_hse06_ev": 0.11, "bonds_of_the_added_Bi": "O at 2.13, O at 2.24, O at 2.27, O at 2.30, O at 2.37, O at 2.45 Å", "unpaired_electrons_tried_in_either_method": [0, 2], "starts": {"HSE06": 1, "r²SCAN": 34}, "largest_force_ev_per_angstrom": 0.041, "relaxed_positions_of_atoms_that_moved_over_0.15_angstrom": {"Hf3": [10.76, 9.16, 4.46], "Hf4": [8.62, 0.62, 9.63], "Hf8": [9.37, 3.52, 7.44], "Hf10": [10.72, 3.87, 4.41], "Hf11": [3.76, 10.83, 1.55], "Hf12": [7.33, 9.36, 3.79], "Hf13": [7.3, 6.64, 8.42], "Hf23": [10.1, 9.01, 8.21], "Hf24": [6.82, 0.28, 1.19], "Hf26": [8.77, 1.14, 4.8], "Hf28": [0.8, -0.15, 7.76], "Hf29": [6.95, 9.46, 6.74], "Hf30": [8.67, 8.53, 0.36], "Hf33": [6.24, 4.01, 5.69], "Hf35": [8.15, 6.42, 5.2], "O37": [10.24, 8.08, 1.66], "O38": [5.77, 1.06, 9.91], "O41": [0.77, 7.36, 10.51], "O43": [5.35, 10.18, 0.34], "O44": [9.0, 8.19, 4.13], "O47": [5.83, 7.97, 7.62], "O51": [2.84, -0.16, 7.97], "O53": [10.18, 0.11, 8.49], "O54": [3.28, 10.57, 3.63], "O57": [3.62, 6.83, -0.08], "O58": [9.29, 2.58, 3.49], "O59": [3.7, 1.56, 5.61], "O60": [-0.16, 3.73, 8.91], "O62": [5.75, 10.24, 4.93], "O65": [5.13, 1.3, 1.78], "O67": [4.31, 5.01, 5.76], "O68": [9.99, 2.18, 6.04], "O69": [8.28, 4.37, 5.92], "O72": [10.44, 2.02, -0.37], "O73": [5.46, 10.64, 7.43], "O74": [10.76, 4.9, 6.2], "O75": [8.0, 2.31, 8.56], "O77": [7.44, 0.32, 3.18], "O79": [7.68, 10.17, 10.47], "O80": [1.54, 4.82, 4.73], "O82": [8.05, -1.03, 8.26], "O83": [6.5, 5.82, 6.7], "O84": [2.58, 1.57, 2.19], "O88": [6.7, 5.37, 4.08], "O92": [8.81, 5.23, 8.42], "O93": [8.2, 1.63, 0.72], "O94": [10.39, 9.74, -0.39], "O95": [8.27, 10.37, 5.35], "O96": [11.24, 1.3, 1.85], "O97": [1.16, 9.23, 8.71], "O100": [10.73, 9.6, 6.35], "O102": [7.01, 2.14, 5.24], "O103": [10.55, 11.12, 3.95]}}, {"charge": "−2", "unpaired_electrons": 1, "carriers": "on or beside the defect", "lowest_of_the_charges_tried_at_fermi_levels": "above 4.43 eV", "formation_energy_in_r2scan_ev": 13.61, "correction_included_in_hse06_ev": 0.38, "bonds_of_the_added_Bi": "O at 2.25, O at 2.34, O at 2.35, O at 2.38, O at 2.49, O at 2.54 Å", "atoms_with_most_spin": [{"atom": "Bi108", "spin": 0.36}, {"atom": "Hf33", "spin": 0.2, "from_the_added_atom_angstrom": 3.0, "bonds": "O at 1.99, O at 2.05, O at 2.05, O at 2.08, O at 2.18, O at 2.22 Å"}], "unpaired_electrons_tried_in_either_method": [1], "starts": {"HSE06": 1, "r²SCAN": 31}, "largest_force_ev_per_angstrom": 0.024, "relaxed_positions_of_atoms_that_moved_over_0.15_angstrom": {"Hf3": [10.73, 9.15, 4.48], "Hf4": [8.61, 0.65, 9.64], "Hf8": [9.41, 3.49, 7.5], "Hf10": [10.67, 3.89, 4.46], "Hf11": [3.76, 10.82, 1.57], "Hf12": [7.3, 9.42, 3.81], "Hf13": [7.3, 6.65, 8.44], "Hf14": [3.87, 2.92, 1.18], "Hf15": [2.86, 3.41, 5.21], "Hf23": [10.15, 9.05, 8.23], "Hf24": [6.8, 0.3, 1.21], "Hf25": [2.08, 5.85, 0.73], "Hf26": [8.79, 1.13, 4.87], "Hf28": [0.84, -0.1, 7.73], "Hf29": [6.95, 9.47, 6.75], "Hf30": [8.66, 8.55, 0.35], "Hf35": [8.13, 6.44, 5.16], "O37": [10.22, 8.1, 1.65], "O38": [5.79, 1.06, 9.93], "O41": [0.79, 7.43, 10.45], "O43": [5.36, 10.17, 0.35], "O44": [8.97, 8.18, 4.12], "O45": [1.15, 2.33, 4.7], "O47": [5.84, 7.96, 7.58], "O49": [6.46, 4.87, 9.6], "O51": [2.89, -0.08, 7.93], "O53": [10.2, 0.15, 8.5], "O57": [3.62, 6.91, -0.15], "O58": [9.25, 2.6, 3.54], "O59": [3.78, 1.63, 5.61], "O60": [-0.14, 3.74, 8.96], "O61": [3.95, 3.28, 3.4], "O62": [5.8, 10.31, 4.93], "O65": [5.09, 1.28, 1.85], "O67": [4.48, 4.81, 5.38], "O68": [10.08, 2.2, 6.06], "O69": [8.4, 4.42, 5.93], "O71": [6.56, 7.42, 10.27], "O72": [10.42, 2.05, -0.35], "O73": [5.49, 10.65, 7.44], "O74": [10.8, 4.91, 6.26], "O75": [8.0, 2.35, 8.61], "O77": [7.45, 0.4, 3.22], "O79": [7.7, 10.2, 10.5], "O80": [1.48, 4.85, 4.72], "O82": [8.07, -1.02, 8.27], "O83": [6.46, 5.79, 6.73], "O85": [3.42, 4.87, 1.72], "O89": [5.8, 3.92, 1.49], "O92": [8.81, 5.22, 8.43], "O93": [8.17, 1.66, 0.73], "O94": [10.39, 9.76, -0.41], "O95": [8.33, 10.31, 5.35], "O97": [1.21, 9.28, 8.68], "O99": [5.44, 3.17, 7.39], "O100": [10.76, 9.63, 6.36], "O102": [7.2, 2.03, 5.68], "O103": [10.58, 11.1, 3.98], "Bi108": [5.48, 1.62, 4.13]}}]}